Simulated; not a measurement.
{"formula": "BiAsTeSe2", "space_group": "R3m", "property": "infrared spectrum", "method": {"name": "r²SCAN+rVV10, from the harmonic vibrations at Γ and the Born charges, with the response to a field in r²SCAN", "program": "dft", "known_error": "In our tests of r²SCAN on 200 measured infrared and Raman lines of 41 crystals, half of the frequencies were within 1.6% and nine in ten within 7%, soft ones worst, but no intensity was compared with a measurement."}, "notes": ["By symmetry, the optical modes are 4A1 + 4E, seen in both Raman and infrared spectra.", "Only a few kinds of bond are examined in naming a mode's motion, so it may also stretch others.", "The lines are at their harmonic, transverse frequencies. Stability away from Γ wasn't calculated. Intensities are areas, averaged over directions and for a mole of the formula as it's written. A relative one has the largest as 100. Brackets give the direction of the field that is absorbed. Only the main shares of the kinetic energy are given.", "r²SCAN can greatly overstate the polar distortion of a salt of Pb or Bi, and the frequencies and the static permittivity may then be well off.", "The remaining notes are on the crystal's structure and ground state.", "The ground state's two gaps alone don't show whether spin–orbit coupling has inverted the bands.", "Without spin–orbit coupling, the gap in r²SCAN+rVV10 of a compound of Pb, Bi or Po can be far wider than the real one, as it is in PbTe and Bi₂Te₃.", "With spin–orbit coupling a gap in r²SCAN+rVV10 is usually too narrow, unless the bands are inverted, so it needn't be nearer the real one than the gap without."], "caution": "Some of these results are doubtful; see the notes after them.", "structure": {"cell": {"a": 4.049, "c": 29.335}, "sites": [["Bi", "3a", 0, 0, 0], ["As", "3a", 0, 0, 0.21], ["Te", "3a", 0, 0, 0.8235], ["Se", "3a", 0, 0, 0.3888], ["Se", "3a", 0, 0, 0.601]], "relaxed_in": "r²SCAN+rVV10", "starting_structure": "a calculated one, made by putting other elements into a structure from the Materials Project or the Crystallography Open Database and relaxing it with the learned potential PET-OMat"}, "values": {"infrared_active_lines": 8, "strongest_line_cm-1": 70, "its_intensity_km_per_mol": 3210, "total_intensity_km_per_mol": 3789, "highest_polar_longitudinal_frequency_cm-1": 212, "lines": [{"frequency_cm-1": 43, "symmetry": "E (⊥ c)", "relative_intensity": 7, "raman_active": true, "kinetic_energy": "As 37%, Bi 27%, Te 25%"}, {"frequency_cm-1": 70, "symmetry": "E (⊥ c)", "relative_intensity": 100, "raman_active": true, "kinetic_energy": "Se 45%, Bi 28%, As 19%", "motion": "stretches Bi–Se"}, {"frequency_cm-1": 77, "symmetry": "A1 (∥ c)", "relative_intensity": 0, "raman_active": true, "kinetic_energy": "Te 43%, Bi 25%, As 17%"}, {"frequency_cm-1": 133, "symmetry": "E (⊥ c)", "relative_intensity": 1, "raman_active": true, "kinetic_energy": "Se 55%, Te 32%"}, {"frequency_cm-1": 137, "symmetry": "E (⊥ c)", "relative_intensity": 0, "raman_active": true, "kinetic_energy": "Se 61%, As 17%", "motion": "stretches Bi–Se"}, {"frequency_cm-1": 146, "symmetry": "A1 (∥ c)", "relative_intensity": 5, "raman_active": true, "kinetic_energy": "Se 86%", "motion": "stretches Bi–Se"}, {"frequency_cm-1": 176, "symmetry": "A1 (∥ c)", "relative_intensity": 4, "raman_active": true, "kinetic_energy": "Se 64%, Bi 26%", "motion": "stretches Bi–Se"}, {"frequency_cm-1": 210, "symmetry": "A1 (∥ c)", "relative_intensity": 0, "raman_active": true, "kinetic_energy": "As 64%, Te 25%", "motion": "stretches As–Te"}]}, "ground_state": {"method": "r²SCAN+rVV10", "program": "dft", "energy_above_hull_meV_per_atom": 10, "magnetic_order": "none"}, "notes_on_the_results": {"notes": ["The Born charges, as means over directions and each element's atoms, are 5.70 for Bi, 5.54 for As, −2.13 for Te and −4.55 for Se. A line's dipole needn't follow from the mean Born charges, since their principal values run from 3.15 to 6.97 for Bi, from 2.11 to 7.25 for As, from −3.39 to 0.38 for Te and from −6.09 to −2.01 for Se.", "Spin–orbit coupling more than halves the gap in r²SCAN+rVV10, so these values, which leave it out, may be far off."]}, "run_times": {"this_property": ["r²SCAN+rVV10 finite-difference Γ-point phonons with their ground state (5 atoms, 338 k-points): 66 s on 16 vCPUs (AMD EPYC).", "r²SCAN DFPT permittivity and Born charges with their ground state (5 atoms, 338 k-points, further k-points of its own for the field's response): 35 s on 16 vCPUs (AMD EPYC).", "Together these used 27 vCPU-minutes."]}}